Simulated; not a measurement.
{"formula": "La2WO6", "space_group": "Pmn2_1", "property": "Bader charges", "method": {"name": "r²SCAN, with Bader's analysis of the density", "program": "our DFT code", "known_error": "In our tests on over 100 crystals, our DFT code's and VASP's mean charges of an element differed by 0.01 e in the median, and by about 0.3 e at most, in perchlorates, where our DFT code's match a calculation with all the electrons."}, "notes": ["Sites are numbered by element in the order of the structure's list, and are given only where an element's atoms differ by 0.05 e or more.", "A Bader charge is not an oxidation state: in a salt it's usually smaller, and in an alloy it also counts how the atoms share the space.", "Our own script averages the atoms' charges, and gives any maximum of the density on a bond between two like atoms of a non-metal or metalloid to those atoms.", "The values leave out spin–orbit coupling.", "The remaining notes are on the crystal's structure and ground state.", "A real form can lie above another if it is made at high pressure or temperature. DFT can also misrank two forms, as r²SCAN puts rutile above anatase, and hcp Co above bcc.", "In a wide-gap oxide of Ti, V, Nb, Ta, Mo or W, the gap in r²SCAN is typically 0 to 15% below the measured edge of absorption, by our tests."], "structure": {"cell": {"a": 16.581, "b": 8.89, "c": 5.529}, "sites": [["La", "2a", 0, 0.0373, 0], ["La", "2a", 0, 0.7108, 0.4158], ["La", "4b", 0.1599, 0.006, 0.5064], ["La", "4b", 0.1811, 0.3411, 0.0369], ["W", "2a", 0, 0.2493, 0.5204], ["W", "4b", 0.1681, 0.7298, 0.9888], ["O", "2a", 0, 0.0076, 0.5413], ["O", "2a", 0, 0.4483, 0.537], ["O", "4b", 0.0793, 0.2118, 0.2741], ["O", "4b", 0.0837, 0.2141, 0.7564], ["O", "4b", 0.0957, 0.8741, 0.1698], ["O", "4b", 0.0996, 0.7709, 0.728], ["O", "4b", 0.1108, 0.5828, 0.1492], ["O", "4b", 0.2297, 0.572, 0.8593], ["O", "4b", 0.2416, 0.7979, 0.2308], ["O", "4b", 0.245, 0.8607, 0.7697]], "relaxed_in": "r²SCAN", "starting_structure": "a measured one from the Crystallography Open Database"}, "values": {"mean_charges_e": {"La": 2.22, "W": 3.1, "O": -1.26}, "charges_of_unlike_sites_e": {"La1": 2.16, "La2": 2.26, "La3": 2.19, "La4": 2.25, "O1": -1.35, "O2": -1.1, "O3": -1.27, "O4": -1.27, "O5": -1.32, "O6": -1.22, "O7": -1.18, "O8": -1.22, "O9": -1.26, "O10": -1.34}, "mean_basin_volumes_Å3": {"La": 18.4, "W": 9.0, "O": 14.8}}, "ground_state": {"method": "r²SCAN", "program": "our DFT code", "energy_above_hull_meV_per_atom": 7, "magnetic_order": "none"}, "notes_on_the_results": {"notes": ["The remaining notes are on the crystal's structure and ground state.", "The crystal lies 7 meV per atom above another structure of this formula, one from the Materials Project in space group P2_12_12_1."]}, "run_times": {"this_property": ["Our DFT code, r²SCAN single point with Bader charges (54 atoms, 60 k-points): 51 s on 16 vCPUs (AMD EPYC)."]}}